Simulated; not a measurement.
{"formula": "CeAc2NiO6", "space_group": "C2/m", "property": "relaxed structure and formation energy", "method": {"name": "r²SCAN+U (U = 1 eV on Ce and 2.4 eV on Ni)", "program": "dft", "known_error": "On oxides and halides of Ce and uranium in our tests, it missed measured formation enthalpies by 0.04 eV per atom on average."}, "notes": ["A learned potential took the relaxation's first steps, and DFT finished it. No distortion of lower symmetry was looked for, except any that an order of spins or orbitals brings, so the crystal may be unstable against one.", "The values with spin–orbit coupling rest on a further run, with no atom moved and the spins started along c. All the others leave it out.", "The hull is built from a list of measured and predicted phases of these elements, in the same method. Most of those were relaxed by a learned potential and then loosely by DFT, which in a few left the potential's cell as it was.", "The energies of the metals with a U, and of O₂, F₂ and Cl₂, each have a shift that is fitted to measured formation enthalpies.", "A label such as O1 counts that element's sites, in the structure's order.", "The formation energy is relative to Ce's fitted energy, Ni's fitted energy, fcc Ac and O₂'s fitted energy.", "Our list of phases has no other structure of this formula, so none was compared.", "Actinium has no stable isotope, so this crystal is radioactive.", "Its gap is called direct or indirect in the zone of the magnetic cell, which is twice as large as the crystal's primitive cell and folds its bands.", "The formation energy isn't corrected for spin–orbit coupling.", "In our tests on oxides of divalent Mn or Ni, the gap in r²SCAN with a U was mostly too narrow, by up to 1.8 eV.", "r²SCAN+U can choose the wrong magnetic order, or give one to a crystal that really has none."], "values": {"formation_energy_eV_per_atom": -3.152, "energy_above_hull_meV_per_atom": 92, "band_gap_eV": 2.04, "gap_is_direct": true, "least_direct_gap_eV": 2.04, "density_g_per_cm3": 8.41, "volume_Å3_per_atom": 14.79, "magnetic_order": "antiferromagnetic", "kind_of_order_is_decided_in_this_method": true, "net_moment_μB_per_formula_unit": 0.0, "band_gap_with_spin_orbit_eV": 1.97, "dimensions_of_bonding": 3, "is_polar": false, "nearest_neighbours_Å": {"Ni–O": 2.07, "Ce–O": 2.22, "Ac–O": 2.5}, "neighbours": {"Ce": "6 O (2 at 2.22 and 4 at 2.23 Å) [CeO₆ octahedron, angles 84 to 96°]", "Ni": "6 O (4 at 2.07 and 2 at 2.18 Å) [NiO₆ octahedron]", "Ac": "9 O (5 at 2.50 to 2.60 and 4 at 3.00 to 3.29 Å) [3 more O at 3.50 to 3.51 Å]", "O1": "1 Ni at 2.18 Å, 1 Ce at 2.22 Å and 3 Ac (1 at 2.50 and 2 at 3.00 Å)", "O2": "1 Ni at 2.07 Å, 1 Ce at 2.23 Å and 3 Ac (1 at 2.56, 1 at 2.60 and 1 at 3.29 Å)"}, "shortest_distances_of_other_pairs_Å": {"Ni–Ac": 3.55, "Ce–Ac": 3.61}, "lowest_mixture_of_other_formulas": [{"formula": "Ce2Ac2O7", "space_group": "Fd-3m", "share_of_atoms": 0.55, "formation_energy_eV_per_atom": -3.759, "structure_is_by_analogy": true}, {"formula": "Ac2NiO4", "space_group": "Cmce", "share_of_atoms": 0.35, "formation_energy_eV_per_atom": -3.008, "structure_is_by_analogy": true}, {"formula": "NiO", "space_group": "Fm-3m", "share_of_atoms": 0.1, "formation_energy_eV_per_atom": -1.234, "structure_is_from": "the Materials Project"}], "energy_above_that_mixture_meV_per_atom": 92}, "structure": {"cell": {"a": 10.181, "b": 5.833, "c": 5.994, "beta": 123.82}, "sites": [["Ce", "2a", 0, 0, 0], ["Ni", "2d", 0, 0.5, 0.5], ["Ac", "4i", 0.2435, 0, 0.7257], ["O", "4i", 0.2555, 0, 0.1539], ["O", "8j", 0.0594, 0.2544, 0.3204]], "relaxed_in": "r²SCAN+U (U = 1 eV on Ce and 2.4 eV on Ni)", "before_relaxation": {"source": "a calculated one from the Alexandria database", "space_group": "C2/m", "cell": {"a": 10.253, "b": 5.864, "c": 6.013, "beta": 123.51}, "sites": [["Ce", "2a", 0, 0, 0], ["Ni", "2d", 0, 0.5, 0.5], ["Ac", "4i", 0.2436, 0, 0.7234], ["O", "4i", 0.2532, 0, 0.1475], ["O", "8j", 0.0622, 0.2539, 0.3227]]}}, "notes_on_the_results": {"notes": ["Through its 6 O, Ce shares faces with 2 Ac, edges with 6 Ac, and corners with 6 Ni. Through its 6 O, Ni shares faces with 4 Ac, edges with 2 Ac, and corners with 6 Ce and 2 Ac. Through its 9 O, Ac shares faces with 1 Ce, 2 Ni and 1 Ac, edges with 3 Ce, 1 Ni and 4 Ac, and corners with 1 Ni and 6 Ac.", "Occupations of the f and d shells' natural orbitals, out of 1 for each spin, with U = 1 eV on Ce and 2.4 eV on Ni: Ce, majority 0.13, 0.12, 0.10, 0.04 × 3, 0.00 and minority 0.13, 0.11, 0.10, 0.04 × 3, 0.00; Ni, majority 1.00, 0.99 × 4 and minority 0.99 × 3, 0.16, 0.13."]}, "run_times": {"relaxation_and_ground_state": ["The learned potential PET-OMat, first guess at the structure, which DFT may not use (10 atoms): 13 s on 4 vCPUs (AMD EPYC).", "r²SCAN+U single point, 7 runs: from 10 s (10 atoms, 4×4×4 k-mesh, light settings) to 68 s (10 atoms, 4×4×4 k-mesh, spin-polarised) on 4 vCPUs, summing to 5.1 min.", "r²SCAN+U single point, 4 runs (spin-polarised): from 15 s (10 atoms, 280 k-points) to 58 s (20 atoms, 140 k-points) on 16 vCPUs, summing to 2.0 min.", "r²SCAN+U relaxation (10 atoms, 4×4×4 k-mesh, spin-polarised, 8 steps): 46 s on 16 vCPUs (Intel Xeon).", "r²SCAN+U single point with band energies, 4 runs (20 atoms, spin-polarised): from 14 s (24 k-points, bands at 12 k-points) to 51 s (140 k-points, bands at 55 k-points) on 16 vCPUs, summing to 2.5 min.", "r²SCAN+U+SOC single point with band energies (20 atoms, 24 k-points, bands at 12 k-points): 70 s on 16 vCPUs (AMD EPYC).", "Together these used 2.1 vCPU-hours."]}}